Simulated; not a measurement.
{"material": "amorphous Al₉₀La₁₀ oxide", "family": "amorphous high-κ oxides", "design": {"base": "Al", "second": "La", "second_percent": 10, "third": null, "third_percent": 0, "fourth": null, "fourth_percent": 0, "nitrogen": 0}, "nominal_atomic_percent": {"Al": 36.0, "La": 4.0, "O": 60.0}, "method": "One cell of this glass, which learned potentials quenched from the melt and DFT then relaxed. One cell's values scatter about the glass's. Springs kept the hot anions from pairing. So fast a quench leaves more disorder than a real glass has, and the composition may really crystallise or unmix. VASP then calculated the cells in r²SCAN+rVV10 at one k-point, without spin. A cell counts as relaxed if no force is over 0.15 eV/Å. A learned potential proposes how the ions follow a strain or a field, and directions in which it slides are pinned. That can leave one cell's modulus a fifth too high. The moduli are Voigt's averages, an upper bound. Neighbours are counted within 1.32 times the cation's usual distance to its three nearest anions, and their means are over the cations. The mean bond length averages each kind of bond's median. The formation energy is from the elements' crystals and molecules, whose runs had their own cutoff and k-meshes, with no correction. The electrons' responses are plain r²SCAN's. The spectrum is of independent electrons on a finer mesh, with the empty bands raised by HSE06's shift. Tauc's line is fitted where α is 30,000 to 200,000 per cm, and no gap is given where it ends well below the cells' lowest transitions. The index is at 633 nm, from ε∞ in a finite field, with that spectrum's dispersion.", "check_against_measurements": {"summary": "Against measurements on dense films and bulk glasses of oxides and oxynitrides, this method's mean error, and its root-mean-square error in a change, were: density 1% low and 5% (45 cases); Young's modulus 18% low and 21% (29 cases); index 1% high and 3% (34 cases); dielectric constant κ 3% low and 37% (76 cases); Tauc gap 13% low and 23% (31 cases, and 1 with no value). Over amorphous materials of all sorts, they were 1% high and 2% for 50 bond lengths, and 1% high and 13% for 53 coordination numbers. No formation energy or thermal conductivity was compared.", "properties": {"density": {"bar": "met", "least_change_taken_as_resolved": "12%"}, "Young's modulus": {"bar": "missed, with an error in a change of 21% (23% among films), against a bar of 11% and 64% for predicting no change", "least_change_taken_as_resolved": "26%"}, "refractive index": {"bar": "missed, with an error in a change of 4.1% among films, against a bar of 3.5% and 19% for predicting no change", "least_change_taken_as_resolved": "7%"}, "dielectric constant κ": {"bar": "missed, with an error in a change of 37% (45% among films), against a bar of 15% and 90% for predicting no change", "least_change_taken_as_resolved": "57%"}, "Tauc gap": {"bar": "missed, with an error in a change of 23%, against a bar of 9% and 39% for predicting no change", "least_change_taken_as_resolved": "26%"}, "mean bond length": {"bar": "missed, with an error in a change of 2.7% among films, against a bar of 2% and 22% for predicting no change", "least_change_taken_as_resolved": "4%"}, "mean coordination number": {"bar": "missed, with an error in a change of 13% (15% among films), against a bar of 10% and 69% for predicting no change", "least_change_taken_as_resolved": "17%"}}}, "atoms_in_the_cell": {"Al": 36, "La": 4, "O": 60}, "density_g_per_cm3": 3.779, "youngs_modulus_gpa": 145.089, "mean_coordination": 4.95, "mean_bond_length_angstrom": 1.938, "formation_energy_ev_per_atom": -3.286, "static_dielectric_constant": 14.517, "refractive_index": 1.748, "tauc_gap_ev": 6.036, "bulk_modulus_gpa": 109.29, "shear_modulus_gpa": 56.731, "electronic_dielectric_constant": 3.011, "hse06_gap_between_levels_at_gamma_ev": 5.731, "failures": [], "structure_from_the_learned_potential": {"cubic_cell_side_angstrom": 10.295, "positions_angstrom": {"Al": [[5.582, 0.798, 6.719], [0.429, 8.287, 4.539], [4.168, 7.249, 7.422], [6.8, 8.775, 0.502], [8.165, 10.1, 5.495], [3.005, 6.539, 5.05], [9.992, 7.485, 8.827], [2.938, 1.653, 7.783], [6.681, 3.45, 9.023], [0.843, 2.95, 6.514], [1.844, 8.994, 7.456], [9.987, 2.863, 1.542], [0.349, 0.162, 9.664], [4.776, 3.859, 1.429], [7.591, 3.998, 2.769], [9.03, 2.171, 8.712], [7.149, 7.134, 7.93], [1.534, 3.01, 9.587], [9.761, 0.97, 3.818], [5.342, 6.078, 10.284], [4.272, 7.118, 2.291], [8.267, 5.744, 0.267], [9.399, 9.004, 1.628], [9.128, 4.653, 7.751], [3.024, 10.292, 5.073], [2.539, 1.719, 2.493], [4.076, 4.556, 7.992], [0.482, 3.67, 4.162], [0.334, 6.31, 6.06], [7.521, 2.768, 5.647], [7.989, 1.047, 0.858], [7.936, 9.842, 8.526], [5.432, 8.3, 5.215], [1.808, 9.149, 2.213], [6.927, 7.859, 3.308], [7.853, 5.884, 5.265]], "La": [[4.13, 3.734, 4.742], [1.34, 5.824, 2.054], [4.131, 9.9, 10.05], [5.769, 0.814, 3.31]], "O": [[8.493, 9.669, 0.034], [9.474, 0.536, 8.223], [9.764, 9.789, 4.898], [5.798, 3.408, 2.844], [5.763, 4.194, 0.011], [7.802, 8.117, 1.857], [8.827, 0.243, 2.412], [7.713, 4.205, 4.622], [0.77, 8.875, 8.84], [8.371, 4.318, 9.372], [5.28, 7.757, 0.81], [2.574, 2.799, 6.472], [3.543, 2.672, 1.445], [7.225, 0.155, 6.944], [8.103, 1.41, 4.64], [1.361, 6.498, 4.515], [4.815, 10.071, 5.47], [4.544, 1.043, 8.084], [5.836, 7.646, 6.902], [0.27, 3.18, 8.204], [0.884, 3.865, 0.642], [7.065, 9.13, 4.577], [3.029, 3.446, 8.833], [9.703, 6.77, 0.131], [2.696, 7.707, 1.761], [9.783, 1.728, 0.083], [7.552, 5.431, 1.802], [8.552, 8.194, 8.015], [3.307, 8.495, 8.296], [0.702, 1.782, 2.636], [7.382, 1.826, 9.436], [6.99, 6.58, 9.62], [3.485, 5.565, 6.531], [4.205, 5.548, 1.306], [9.261, 6.913, 5.073], [6.32, 0.175, 1.177], [9.742, 4.184, 2.862], [2.1, 3.925, 3.614], [5.614, 3.809, 7.672], [0.647, 9.672, 0.944], [0.981, 7.983, 6.339], [6.52, 6.668, 4.511], [5.86, 2.164, 5.609], [3.417, 1.443, 4.05], [4.42, 6.105, 8.782], [3.015, 0.129, 1.795], [1.863, 1.215, 9.228], [2.287, 0.235, 6.689], [1.92, 9.37, 4.042], [8.334, 3.044, 7.192], [3.91, 6.001, 3.71], [7.813, 5.701, 7.027], [0.22, 2.148, 5.078], [3.697, 7.95, 5.734], [0.017, 6.025, 7.836], [5.171, 8.37, 3.297], [6.338, 9.191, 9.122], [0.187, 8.088, 2.748], [8.156, 2.61, 1.784], [0.224, 4.497, 5.833]]}}, "structure_relaxed_by_dft": {"cubic_cell_side_angstrom": 10.3, "positions_angstrom": {"Al": [[5.588, 0.793, 6.724], [0.435, 8.293, 4.542], [4.161, 7.247, 7.425], [6.807, 8.784, 0.51], [8.182, 10.104, 5.505], [2.999, 6.547, 5.052], [9.996, 7.485, 8.834], [2.943, 1.663, 7.79], [6.674, 3.446, 9.018], [0.839, 2.952, 6.516], [1.84, 9.003, 7.458], [9.992, 2.868, 1.543], [0.345, 0.16, 9.665], [4.779, 3.857, 1.427], [7.599, 4.002, 2.767], [9.033, 2.177, 8.717], [7.151, 7.127, 7.931], [1.53, 3.004, 9.598], [9.771, 0.975, 3.819], [5.344, 6.079, 10.287], [4.285, 7.127, 2.298], [8.263, 5.733, 0.265], [9.406, 9.016, 1.631], [9.137, 4.65, 7.749], [3.034, 10.295, 5.075], [2.544, 1.722, 2.494], [4.066, 4.555, 7.997], [0.479, 3.683, 4.165], [0.333, 6.313, 6.063], [7.525, 2.77, 5.648], [8.0, 1.055, 0.86], [7.936, 9.843, 8.53], [5.44, 8.293, 5.223], [1.81, 9.156, 2.212], [6.946, 7.862, 3.319], [7.861, 5.884, 5.265]], "La": [[4.141, 3.745, 4.739], [1.361, 5.823, 2.047], [4.139, 9.895, 10.05], [5.782, 0.788, 3.324]], "O": [[8.494, 9.68, 0.038], [9.473, 0.535, 8.233], [9.777, 9.794, 4.897], [5.802, 3.4, 2.84], [5.76, 4.192, 0.006], [7.811, 8.131, 1.863], [8.843, 0.253, 2.411], [7.706, 4.207, 4.619], [0.76, 8.88, 8.837], [8.367, 4.312, 9.367], [5.293, 7.756, 0.813], [2.574, 2.8, 6.471], [3.522, 2.694, 1.44], [7.23, 0.152, 6.951], [8.112, 1.409, 4.648], [1.356, 6.503, 4.51], [4.822, 10.07, 5.472], [4.546, 1.041, 8.086], [5.834, 7.643, 6.913], [0.269, 3.18, 8.211], [0.873, 3.875, 0.638], [7.076, 9.133, 4.59], [3.024, 3.438, 8.838], [9.697, 6.766, 0.128], [2.707, 7.716, 1.762], [9.79, 1.731, 0.085], [7.539, 5.441, 1.803], [8.551, 8.192, 8.028], [3.297, 8.492, 8.303], [0.711, 1.789, 2.639], [7.386, 1.829, 9.446], [6.988, 6.567, 9.615], [3.475, 5.568, 6.537], [4.219, 5.552, 1.315], [9.261, 6.923, 5.074], [6.326, 0.185, 1.184], [9.737, 4.183, 2.866], [2.098, 3.944, 3.623], [5.606, 3.813, 7.671], [0.65, 9.676, 0.938], [0.988, 7.986, 6.336], [6.521, 6.677, 4.527], [5.864, 2.159, 5.608], [3.425, 1.441, 4.05], [4.404, 6.104, 8.794], [3.018, 0.134, 1.787], [1.859, 1.21, 9.228], [2.296, 0.236, 6.691], [1.931, 9.376, 4.04], [8.343, 3.041, 7.189], [3.922, 6.019, 3.717], [7.82, 5.699, 7.026], [0.217, 2.157, 5.073], [3.703, 7.954, 5.736], [0.015, 6.028, 7.84], [5.186, 8.382, 3.298], [6.341, 9.195, 9.136], [0.193, 8.104, 2.75], [8.165, 2.621, 1.778], [0.208, 4.502, 5.837]]}}, "run_times": ["melt and quench on the learned potential PET-MAD-S 1.6 (with VASP's single points, to correct its pressure), 6 runs (100 atoms): 3,091 to 5,329 s each on 4 vCPUs (AMD EPYC, Intel Xeon).", "r²SCAN+rVV10 relaxation in VASP, 6 runs (100 atoms): 282 to 1,066 s each on 16 vCPUs (AMD EPYC, Intel Xeon).", "r²SCAN response to a field in VASP, 4 runs (100 atoms): 1,455 to 1,834 s each on 16 vCPUs (AMD EPYC).", "r²SCAN+rVV10 force constants in VASP, 4 runs (100 atoms): 581 to 779 s each on 16 vCPUs (AMD EPYC).", "r²SCAN+rVV10 elastic constants in VASP, 6 runs (100 atoms): 718 to 1,383 s each on 16 vCPUs (AMD EPYC, Intel Xeon).", "HSE06 levels in VASP, 4 runs (100 atoms): 159 to 311 s each on 16 vCPUs (AMD EPYC).", "r²SCAN optical spectrum in VASP, 4 runs (100 atoms): 480 to 925 s each on 16 vCPUs (AMD EPYC, Intel Xeon)."]}